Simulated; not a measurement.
{"formula": "Y2MoO3(SeO3)3", "space_group": "P-1", "property": "point defect", "of": {"defect": "interstitial H"}, "method": {"name": "DD-RSH-CAM supercell at one k-point, with the atoms held where r²SCAN left them after a search in PBEsol, and corrected for its size", "program": "VASP 6.6.1, with our DFT code for the band gap and the permittivities, and pydefect 0.10.1 for the correction"}, "notes": ["Charges from +1 to −3 were calculated, in a supercell of 108 atoms whose images lie 9.9 Å apart. There, at one mean-value k-point, away from Γ, VASP relaxed 16 defect structures with PBEsol, and then, with r²SCAN, the best at each charge that the defect held. A relaxation stops, often at its first step in the second functional, once it is predicted to gain under 4 meV more in the first or 8 meV in the second, and that gain is counted. One that runs out of steps may have up to 50 meV left. The size correction (after Kumagai and Oba) uses a static permittivity of 9.2 to 13.0 by axis.", "VASP then ran DD-RSH-CAM on four of the defect's structures and on the perfect cell, with the atoms held. Those are the states that were stable in r²SCAN or might become so, and the hybrid hasn't tested any other charge. The valence-band top is the perfect cell's highest level, moved by r²SCAN's step from its k-point to the true top, and the gap of 5.4 eV is DD-RSH-CAM's by our DFT code. DD-RSH-CAM's share of exact exchange falls from 100% at short range to 25% at long range, which is the inverse of the crystal's electronic permittivity, and is half way between at 0.3 Å. Where a band edge is made of d levels whose shell isn't full, DD-RSH-CAM's gap can be far too wide: by 1 to 3 eV in the monoxides from MnO to NiO (Liu et al., 2020, J. Phys.: Condens. Matter 32, 015502). In our tests it is 0.7 eV too wide in TiO₂, whose shell is empty, and in LiCoO₂, whose cobalt has no moment, it is 6.5 eV where HSE06 gives 4.2.", "A charge more negative than −1 would be unusual for this defect, and isn't counted. Its last electrons may be trapped on the host's atoms beside it.", "Only its likeliest places were calculated, so a lower one may have been missed. Only the nearest neighbours are listed, so longer bonds may be left out.", "The remaining notes are on the crystal's structure and ground state.", "In a wide-gap oxide of Ti, V, Nb, Ta, Mo or W, the gap in r²SCAN is typically 0 to 15% below the measured edge of absorption, by our tests."], "caution": "Some of these results are doubtful; see the notes after them.", "structure": {"cell": {"a": 6.513, "b": 7.086, "c": 10.783, "alpha": 84.84, "beta": 73.19, "gamma": 86.46}, "sites": [["Y", "2i", 0.2027, 0.1825, 0.1686], ["Y", "2i", 0.2676, 0.3608, 0.4909], ["Mo", "2i", 0.2782, 0.1077, 0.7946], ["Se", "2i", 0.2026, 0.6604, 0.2167], ["Se", "2i", 0.2123, 0.8599, 0.5064], ["Se", "2i", 0.3424, 0.6368, 0.8578], ["O", "2i", 0.0402, 0.1916, 0.393], ["O", "2i", 0.0593, 0.8723, 0.1959], ["O", "2i", 0.0816, 0.6001, 0.3816], ["O", "2i", 0.1, 0.4996, 0.149], ["O", "2i", 0.1775, 0.8287, 0.8208], ["O", "2i", 0.2133, 0.1665, 0.9549], ["O", "2i", 0.2817, 0.0381, 0.5831], ["O", "2i", 0.3062, 0.3255, 0.7011], ["O", "2i", 0.3585, 0.662, 0.5403], ["O", "2i", 0.4269, 0.3453, 0.2706], ["O", "2i", 0.4499, 0.7282, 0.9617], ["O", "2i", 0.4533, 0.9752, 0.2323]], "relaxed_in": "r²SCAN", "starting_structure": "a measured one from the Crystallography Open Database"}, "values": {"host_band_gap_eV": 5.37, "stable_charges": [1, 0, -1], "further_charges_may_be_stable": true, "transition_levels": [{"charges": "+1/0", "above_valence_band_eV": 3.09, "below_conduction_band_eV": 2.29}, {"charges": "0/-1", "above_valence_band_eV": 4.86, "below_conduction_band_eV": 0.51}]}, "ground_state": {"method": "r²SCAN", "program": "our DFT code", "energy_above_hull_meV_per_atom": 0, "magnetic_order": "none"}, "notes_on_the_results": {"notes": ["As the Fermi level rises through the gap, the defect's charge seems to go from +1 to 0, then −1, then −2. (+1/0) lies 3.09 eV above the valence-band top and 2.29 eV below the conduction-band bottom. (0/−1) lies 4.86 eV above the valence-band top and 0.51 eV below the conduction-band bottom. (−1/−2) isn't settled, and came out 5.06 eV above the valence-band top and 0.32 eV below the conduction-band bottom.", "Counting from the valence-band top, the study from r²SCAN's energies, in HSE06's gap of 4.2 eV, has (+1/0) at 2.82 eV; (0/−1) at 3.42 eV. That puts (+1/0) 1.36 eV and (0/−1) 0.77 eV below HSE06's conduction-band bottom.", "At a charge of +1, it has 1 O at 0.98 Å. At a charge of 0, with one unpaired electron and 79% of the atoms' spin on one Mo, it has 1 O at 0.97 Å. At a charge of −1, it has 1 Se at 1.49 Å. At a charge of −2, with one unpaired electron and 80% of the atoms' spin on one Mo, it has 1 Se at 1.49 Å.", "At a charge of −2, DD-RSH-CAM leaves a force of 3.1 eV/Å, net of any in the perfect cell, on an atom, so that state might gain up to some tenths of an eV by relaxing.", "In the study in r²SCAN, the last electron at a charge of −1 is bound hardly more deeply, if at all, than one that traps itself in the perfect crystal, which gains 0.72 eV with its self-interaction avoided. So it may belong or pass to the host, and that charge may not be stable."], "on_the_method": {"known_error": "This sort of defect wasn't checked systematically, but donors' levels deeper than 0.1 eV were 0.4 eV from measured ones on average, and anion vacancies' 0.2 eV."}}, "run_times": {"this_property": ["Our DFT code, r²SCAN DFPT permittivity and Born charges with their ground state (36 atoms, 24 k-points, further k-points of its own for the field's response): 55 s on 16 vCPUs (Intel Xeon).", "Our DFT code, RPA@r²SCAN dielectric matrix at one q-point with its ground state (36 atoms, 2 k-points, 1,978 empty bands, 150 eV screening cutoff): 2.6 min on 16 vCPUs (Intel Xeon).", "Our DFT code, DD-RSH-CAM single point (36 atoms, 12 k-points): 5.1 min on 16 vCPUs (Intel Xeon).", "Our DFT code, DD-RSH-CAM's screened stand-in single point with band energies (36 atoms, 12 k-points, bands at 3 k-points): 7.6 min on 16 vCPUs (Intel Xeon).", "Our DFT code, r²SCAN single point (36 atoms, 24 k-points): 10 s on 16 vCPUs (AMD EPYC).", "Our DFT code, HSE06 single point with band energies (36 atoms, 12 k-points, bands at 3 k-points): 4.8 min on 16 vCPUs (AMD EPYC).", "Our DFT code, r²SCAN single point with band energies (36 atoms, 48 k-points, bands at 4 k-points): 17 s on 16 vCPUs (AMD EPYC).", "Our DFT code, r²SCAN DFPT Γ-point phonons, permittivity and Born charges with their ground state (36 atoms, 24 k-points, further k-points of its own for the field's response): 2.1 min on 16 vCPUs (AMD EPYC).", "pydefect, finite-size charge corrections, 20 runs: 2 to 4 s each on 4 vCPUs, summing to 55 s.", "Its runs, timed or not, include those on the perfect crystal, and the semilocal search for the defect's structures."]}}